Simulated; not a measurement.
{"property": "migration barrier of a dopant or an impurity", "host": "LiTaO3", "host_structure": "rhombohedral", "guest": "Sn", "defect": "interstitial Sn", "charge": 4, "unpaired_electrons": 0, "choice_of_charge": "A rough first look in r²SCAN tried the charges +4, +2 and 0, and set aside 0, for which it had no lowest form that held its carriers. This one was taken as the lowest of the rest over part of the gap. It needn't be the stable one at a given Fermi level.", "definition": "The highest point of the lowest path that was found on which the guest can travel without end in at least one direction, counted from the defect's lowest form (a form is a relaxed local minimum), at a fixed charge and spin. As for diffusion in equilibrium, the path needn't pass through that form, though a guest that starts there has to get out of it first. The guest may take a host atom's site while that atom stays beside it (within 3.3 Å for the lowest form, unless the path has a lower one, and about 4.7 Å on the way, or 0.3 Å more in the larger cell). It leaves out the energy to form the defect, and any trapping at others.", "method": "Plane-wave PAW DFT in our DFT code, on the host's r²SCAN lattice, with the supercell fixed and all atoms free. Forms were relaxed from many starts and joined by climbing-image elastic bands, in r²SCAN at 420 eV, in 80 sites with one mean-value k-point. The search then went on from its low forms and hops in 250 sites with the Γ point. In all it took 308 relaxations and 225 bands in r²SCAN. r²SCAN's barrier is from single points on the deciding structures, at 520 eV with one mean-value k-point. HSE06's adds to each of those the change from r²SCAN to HSE06 in the 80-site cell, where both relaxed the forms and the bands. HSE06 had no search of its own. The barrier has no spin polarisation. Single points at 420 eV, with the searches' k-points, then tested the lowest form and the highest saddle against r²SCAN's triplet and, if that lay under 2.5 eV above, against a start with opposite spins. Warnings about magnetism can come from those. A charged cell has a uniform background, and no correction, which would nearly cancel in a barrier. There is no zero-point, thermal, spin–orbit or added dispersion term.", "known_errors": "Against measured barriers of interstitials, r²SCAN missed 13 in covalent semiconductors, mostly silicon, by 0.11 eV on average (at worst 0.75 too low); 5 of H, Li and He in TiO₂, SnO₂ and In₂O₃ by 0.42 eV on average (at worst 1.15 too low); and 10 loosely measured ones, most in nitrides, by 0.43 eV on average (at worst 1.15 too low). HSE06 did about as well. None was of a halogen or in HfO₂, ZrO₂ or Al₂O₃, and a measured barrier can include trapping or be along a harder direction. The search can miss a lower form or path. A second one, with other random starts and twice the effort, moved 3 of 97 barriers by over 0.1 eV. VASP, on the same structures, came within 0.02 eV of 18 r²SCAN barriers of closed-shell defects in hosts with a gap, on average, and 0.11 at worst.", "doubts": ["Some of these results are doubtful; see the notes after them."], "migration_barrier_eV": {"r2SCAN": 4.02, "HSE06": 4.04}, "r2SCAN_barrier_is_for_travel": "in all three dimensions", "directions": {"about": "These are r²SCAN's as relaxed, and those by extent count from form A. Directions and planes are in the conventional cell, and stand for their equivalents, which together may span more dimensions than one path does. All but the lowest had a lighter search, and so are upper bounds.", "r2SCAN_barriers_by_extent_of_travel_eV": {"in all three dimensions": 4.02}, "if_it_never_rests_on_a_host_site": {"r2SCAN_barrier_eV": 5.48, "from_a_form_whose_r2SCAN_energy_is_eV": 1.58, "which_is": "Sn between the sites. Nearest to the guest are 6 O at 2.03 to 2.05 Å and 1 Li at 2.34 Å."}}, "path": {"about": "Structures and energies here are r²SCAN's as relaxed, before the final single points, and energies count from form A. A letter stands for all of a form's copies by symmetry, and a hop may be taken either way. Up to five of the lowest forms are listed, with those on the path. Other atoms than those named may lie well off their sites.", "forms": {"A": {"r2SCAN_energy_eV": 0.0, "is": "Sn on a site of Li, with a displaced Li atom 3.1 Å from it. Nearest to the guest are 6 O at 2.01 to 2.15 Å."}, "B": {"r2SCAN_energy_eV": 0.8, "is": "Sn on a site of Ta, with a displaced Li atom 3.0 Å from it, and a host atom on another element's site. Nearest to the guest are 6 O at 1.97 to 2.21 Å."}, "C": {"r2SCAN_energy_eV": 1.08, "is": "Sn 0.3 Å from a site of Ta, with a displaced Li atom 3.0 Å from it, and a host atom on another element's site. Nearest to the guest are 6 O at 1.99 to 2.14 Å."}, "D": {"r2SCAN_energy_eV": 1.12, "is": "Sn on a site of Ta, with a displaced Li atom 2.5 Å from it, and a host atom on another element's site. Nearest to the guest are 6 O at 1.97 to 2.19 Å."}, "E": {"r2SCAN_energy_eV": 1.22, "is": "Sn 0.3 Å from a site of Li, with a displaced Li atom 3.1 Å from it. Nearest to the guest are 6 O at 2.02 to 2.09 Å."}, "F": {"r2SCAN_energy_eV": 1.45, "is": "Sn 0.4 Å from a site of Li, with a displaced Li atom 2.3 Å from it. Nearest to the guest are 6 O at 2.04 Å and 1 Li at 2.29 Å."}, "G": {"r2SCAN_energy_eV": 1.58, "is": "Sn between the sites. Nearest to the guest are 6 O at 2.03 to 2.05 Å and 1 Li at 2.34 Å."}, "H": {"r2SCAN_energy_eV": 2.06, "is": "Sn 0.7 Å from a site of Li, with a displaced Li atom 2.4 Å from it. Nearest to the guest are 6 O at 1.97 to 2.17 Å and 1 Li at 2.41 Å."}, "I": {"r2SCAN_energy_eV": 2.12, "is": "Sn 0.5 Å from a site of Ta, with a displaced Ta atom 2.8 Å from it. Nearest to the guest are 3 O at 1.95 Å and 3 O at 2.18 Å."}, "J": {"r2SCAN_energy_eV": 3.25, "is": "Sn 0.6 Å from a site of Ta, with a displaced Ta atom 2.8 Å from it. Nearest to the guest are 3 O at 1.94 to 1.95 Å and 3 O at 2.22 to 2.26 Å."}}, "hops": [{"hop": 1, "between": ["A", "E"], "largest_moves": "Ta by 1.6 Å", "r2SCAN_energies_along_it_eV": [0.0, 0.43, 1.62, 1.99, 2.33, 1.68, 1.22]}, {"hop": 2, "between": ["E", "J"], "largest_moves": "Sn by 2.0 Å", "r2SCAN_energies_along_it_eV": [1.22, 1.35, 1.92, 3.24, 3.73, 3.43, 3.25]}, {"hop": 3, "between": ["J", "I"], "largest_moves": "Li by 3.3 Å", "r2SCAN_energies_along_it_eV": [3.25, 3.48, 3.82, 3.64, 3.07, 2.57, 2.25, 2.12]}, {"hop": 4, "between": ["H", "I"], "largest_moves": "Sn by 1.7 Å and Li by 1.1 Å", "r2SCAN_energies_along_it_eV": [2.06, 2.43, 3.07, 2.6, 2.21, 2.12]}, {"hop": 5, "between": ["F", "H"], "largest_moves": "Ta by 1.4 Å", "r2SCAN_energies_along_it_eV": [1.45, 2.74, 3.15, 2.48, 2.06]}, {"hop": 6, "between": ["G", "F"], "largest_moves": "Sn by 3.0 Å and Li by 1.8 Å", "r2SCAN_energies_along_it_eV": [1.58, 1.64, 1.91, 2.96, 3.63, 4.02, 3.57, 2.74, 1.68, 1.45], "is_the_highest": true}], "a_sequence_of_hops_that_repeats": [1, 2, 3, 4, 5, 6, 6, 5, 4, 3, 2, 1], "at_the_highest_saddle": "Nearest to the guest are 4 O at 1.91 to 2.10 Å and 1 O at 2.35 Å."}, "r2SCAN_as_relaxed_by_sites_in_the_supercell_eV": {"80": 4.05, "250": 4.02, "80, for the larger cell's form and saddle": 4.05}, "structures": {"about": "The cells are the host's r²SCAN ones. The atoms are those within 4.5 Å of the guest, in Å from it, as r²SCAN relaxed them. The saddle needn't lie beside the lowest form.", "space_group": "R3c (161)", "conventional_cell_ang": [[5.137, 0.0, 0.0], [-2.568, 4.449, 0.0], [0.0, 0.0, 13.802]], "supercell_ang": [[0.0, 0.0, -13.802], [0.0, 14.829, 4.601], [12.842, 7.414, -4.601]], "lowest_form": ["Sn 0.00 0.00 0.00", "O 0.89 1.64 0.75", "O 0.92 -1.64 0.71", "O -1.87 -0.04 0.74", "O -0.61 1.38 -1.49", "O 1.51 -0.18 -1.49", "O -0.88 -1.29 -1.47", "Ta 0.00 0.00 -3.05", "Li -0.02 -3.01 -0.62", "Ta 0.01 3.12 -0.63", "Ta 2.70 -1.58 -0.62", "Ta -2.73 -1.55 -0.61", "O 3.16 -0.06 0.69", "O -1.59 -2.75 0.69", "O -1.57 2.79 0.70", "O 1.62 0.20 2.99", "O -1.01 1.32 3.00", "O -0.68 -1.52 3.03", "Ta 2.67 1.48 1.75", "Ta -2.63 1.59 1.74", "Ta -0.09 -3.06 1.92", "Li 2.57 1.48 -2.22", "Li -2.59 1.49 -2.23", "Li 0.01 2.96 2.40", "Li 2.56 -1.50 2.40", "O 1.81 -2.99 -1.59", "Li -2.61 -1.45 2.42", "O 1.63 3.16 -1.60", "O -3.56 -0.17 -1.59", "Ta 0.00 0.03 4.00", "Li 0.03 -3.00 -2.70", "O -1.66 0.18 -3.88", "O 0.98 1.33 -3.90", "O 0.64 -1.53 -3.92", "O 3.45 -2.77 0.72", "O 0.65 4.39 0.72", "O -4.13 -1.63 0.74"], "highest_saddle": ["Sn 0.00 0.00 0.00", "O -0.57 -1.06 -1.48", "O 0.42 1.09 1.52", "O 1.68 0.63 -1.02", "O -1.77 -0.56 0.98", "O -0.42 2.12 -0.92", "O 0.26 -2.14 1.02", "Li 1.47 -0.77 2.04", "Li -1.58 0.84 -2.08", "Ta 1.31 2.54 -0.07", "Ta -1.53 -2.45 -0.17", "Ta -1.52 0.92 2.44", "Ta 1.27 -0.77 -2.65", "O 2.11 -1.99 -1.25", "O -2.39 2.11 1.24", "O 3.14 -0.72 1.18", "O 0.23 0.60 -3.50", "O -3.30 0.70 -1.13", "O -0.46 -0.48 3.51", "O 2.83 2.14 1.10", "O -3.08 -2.05 -1.12", "Li 1.20 2.25 3.02", "Li -1.39 -2.17 3.01", "O 0.53 3.76 1.16", "Li -1.42 3.72 0.54", "Li -3.94 -0.66 0.45", "O -0.71 -3.79 -1.15", "O 2.20 0.55 3.44", "O -2.33 -0.47 -3.47", "O 0.55 -2.25 -3.55", "Li 3.77 0.81 -1.78", "O -0.73 2.26 3.56", "Li 1.20 -3.70 -1.84", "Ta 3.71 -2.16 -0.23", "O -2.28 -3.48 1.22", "Ta 1.19 -3.63 2.10", "O 1.76 -2.14 3.38", "O 2.18 3.67 -1.21", "Ta 3.82 0.79 2.15"]}, "notes_on_the_results": {"doubts": ["In r²SCAN the search met a form with two or more host atoms on other elements' sites, 2.0 eV under the path's top. It doesn't follow such forms, and a path through them could be lower."]}, "warnings_in_any_run_including_those_set_aside": {"cutoff_below_recommended": "The cutoff of 420 eV is below the recommended 500 eV.", "changed_orbitals": "An atom's p, d or f electrons moved to other orbitals or atoms between two SCF runs.", "neb_end_point": "The last end point is at least 1.225 eV higher than another geometry on the same side of the energy maximum, so the barrier from this end point is underestimated.", "neb_electronic_states": "The barrier may be based on energies from two different electronic states.", "lost_moment": "An atom or the cell lost its initial magnetic moment."}, "run_times": ["a first look at one charge, with several r²SCAN relaxations side by side, in our DFT code (81 atoms): 170 s on 16 vCPUs (AMD EPYC).", "a stretch of the search, which is many r²SCAN relaxations and elastic bands, in our DFT code, 5 runs (81 to 251 atoms): 1,727 to 6,542 s each on 16 vCPUs (AMD EPYC).", "r²SCAN single point, in our DFT code, 2 runs (81 atoms): 11 to 20 s each on 16 vCPUs (AMD EPYC).", "r²SCAN single point, at the higher cutoff and on the finer mesh, in our DFT code, 2 runs (251 atoms): 48 to 62 s each on 16 vCPUs (AMD EPYC).", "relaxations in r²SCAN and then in HSE06, in our DFT code (81 atoms): 62 s on 16 vCPUs (AMD EPYC).", "elastic bands in r²SCAN and then in HSE06, with their ends' relaxations, in our DFT code (81 atoms): 332 s on 16 vCPUs (AMD EPYC).", "HSE06 single point, in our DFT code (81 atoms): 37 s on 16 vCPUs (AMD EPYC).", "r²SCAN single points that test a closed shell against spin-polarised states, in our DFT code, 3 runs (81 to 251 atoms): 38 to 162 s each on 16 vCPUs (AMD EPYC, Intel Xeon)."]}